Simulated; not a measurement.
{"formula": "LiScNiSn", "space_group": "F-43m", "property": "Bader charges", "method": {"name": "r²SCAN, with Bader's analysis of the density", "program": "our DFT code", "known_error": "In our tests on over 100 crystals, our DFT code's and VASP's mean charges of an element differed by 0.01 e in the median, and by about 0.3 e at most, in perchlorates, where our DFT code's match a calculation with all the electrons."}, "notes": ["A Bader charge is not an oxidation state: in a salt it's usually smaller, and in an alloy it also counts how the atoms share the space.", "Our own script averages the atoms' charges, and gives any maximum of the density on a bond between two like atoms of a non-metal or metalloid to those atoms.", "The values leave out spin–orbit coupling.", "The remaining notes are on the crystal's structure and ground state.", "In an intermetallic compound, boride, carbide or silicide of a transition metal, the gap in r²SCAN can be too wide as well as too narrow."], "structure": {"cell": {"a": 6.289}, "sites": [["Li", "4a", 0, 0, 0], ["Sc", "4c", 0.25, 0.25, 0.25], ["Ni", "4b", 0.5, 0.5, 0.5], ["Sn", "4d", 0.75, 0.75, 0.75]], "relaxed_in": "r²SCAN", "starting_structure": "a calculated one from the Open Quantum Materials Database"}, "values": {"mean_charges_e": {"Li": 0.83, "Sc": 1.42, "Ni": -1.19, "Sn": -1.06}, "mean_basin_volumes_Å3": {"Li": 3.2, "Sc": 11.8, "Ni": 19.3, "Sn": 27.8}}, "ground_state": {"method": "r²SCAN", "program": "our DFT code", "energy_above_hull_meV_per_atom": 0, "magnetic_order": "none"}, "run_times": {"this_property": ["Our DFT code, r²SCAN single point with Bader charges (4 atoms, 9×9×9 k-mesh): 12 s on 4 vCPUs (Intel Xeon)."]}}